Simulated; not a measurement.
{"formula": "La4PrN5", "space_group": "Immm", "property": "band gap", "method": {"name": "HSE06, without phonons or spin–orbit coupling", "program": "our DFT code", "known_error": "In our tests on six semiconductors with 4f electrons in the core, HSE06's gap was narrower than the measured one, mostly an edge of absorption, by 0.35 eV on average and by up to 0.6."}, "notes": ["Real 4f levels can lie within the gap, and absorb light below it.", "Coordinates of k are in the reciprocal axes of the conventional cell.", "The remaining notes are on the crystal's structure and ground state.", "Pr is calculated as trivalent, with its 4f electrons held in the core, so their moment and levels are left out. Its PAW file is pslibrary's, regenerated with an added f projector that was set by agreement with VASP."], "structure": {"cell": {"a": 3.738, "b": 5.285, "c": 18.702}, "sites": [["La", "4i", 0, 0, 0.1997], ["La", "4i", 0, 0, 0.4007], ["Pr", "2a", 0, 0, 0], ["N", "2d", 0.5, 0, 0.5], ["N", "4j", 0.5, 0, 0.0986], ["N", "4j", 0.5, 0, 0.2994]], "relaxed_in": "r²SCAN", "starting_structure": "a calculated one from the Alexandria database"}, "values": {"band_gap_eV": 0.77, "gap_type": "direct", "valence_top_at": "zone-boundary point k = (0.5, 0, 0.5)", "conduction_bottom_at": "zone-boundary point k = (0.5, 0, 0.5)", "least_direct_gap_eV": 0.77}, "ground_state": {"method": "r²SCAN", "program": "our DFT code", "energy_above_hull_meV_per_atom": 10, "band_gap_eV": 0.22, "magnetic_order_without_4f_moments": "none"}, "notes_on_the_results": {"notes": ["The conduction bands are as low at the zone-boundary point k = (0, 0, 1), to within 0.01 eV."]}, "run_times": {"this_property": ["Our DFT code, HSE06 single point with band energies, 2 runs (10 atoms, 100 k-points): 3.6 min (bands at 3 k-points) and 4.1 min (bands at 9 k-points) on 16 vCPUs (Intel Xeon)."]}}